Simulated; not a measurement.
{"formula": "Li2MoCl6", "space_group": "R-3", "property": "refractive index and optical absorption", "method": {"name": "r²SCAN+U+rVV10 by independent particles, moved to HSE06's gap, without excitons, local fields, phonons or spin–orbit coupling", "program": "dft", "known_error": "We have no test on magnets, and in our tests on 54 other crystals with direct gaps over 1.2 eV, it missed the refractive index measured below the gap by 3% on average."}, "notes": ["In a magnet one shift for all transitions is crude, and those within an ion's own shell, which colour many such crystals, are missing. Local fields would lower the index and the absorption most for light polarised perpendicular to its layers. In our tests on four layered semiconductors, that index less the one within the layers was 0.2 to 0.6 too high, so a large birefringence may be half the real one, and a small one many times too small or of the wrong sign.", "The onsets share the error of HSE06's gap. In our one test on a magnet of a 4d or 5d metal HSE06's gap was about 2 eV wider than the measured one, and in 44 magnetic insulators of 3d metals it missed by 0.7 eV on average.", "Coordinates of k are in the reciprocal axes of the conventional cell.", "The remaining notes are on the crystal's structure and ground state.", "r²SCAN+U+rVV10 can choose the wrong magnetic order, or give one to a crystal that really has none."], "caution": "The crystal's structure or ground state is in some doubt; see the notes after the results.", "structure": {"cell": {"a": 6.225, "c": 17.212}, "sites": [["Li", "6c", 0, 0, 0.3326], ["Mo", "3a", 0, 0, 0], ["Cl", "18f", -0.002, 0.3162, 0.9206]], "relaxed_in": "r²SCAN+U+rVV10 (U = 2.7 eV on Mo)", "starting_structure": "a calculated one, made by putting other elements into a structure from the Materials Project or the Crystallography Open Database and relaxing it with the learned potential PET-OMat"}, "values": {"refractive_index_at_long_wavelengths": 2.04, "electronic_permittivity": 4.16, "refractive_index_at_589_nm": 2.08, "refractive_index_at_589_nm_by_polarisation": {"across c": 2.07, "along c": 2.11}, "birefringence_at_long_wavelengths": 0.026, "birefringence_at_589_nm": 0.04, "abbe_number": null, "onset_of_direct_absorption_at_1_per_μm_eV": 1.57, "onset_above_band_gap_eV": 0.26, "onset_of_direct_absorption_at_10_per_μm_eV": 3.63, "direct_absorption_at_589_nm_per_μm": 2.2, "efficiency_of_an_ideal_solar_cell_0.5_μm_thick_by_direct_absorption_percent": 23.3}, "ground_state": {"method": "r²SCAN+U+rVV10", "program": "dft", "energy_above_hull_meV_per_atom": 0, "magnetic_order": "ferromagnetic"}, "notes_on_the_results": {"notes": ["Every transition is moved up by 0.30 eV, which makes the least direct gap 1.57 eV, as in HSE06. The band gap in HSE06 is 1.30 eV, and without phonons nothing is absorbed between the two.", "The transition across r²SCAN+U+rVV10's least direct gap, at the zone-boundary point k = (0.5, 0, 0.5), is forbidden or nearly so: its Kane energy 2|p|²/m is under 0.01 eV. No transition at that point up to 3.0 eV higher has a mean Kane energy of 1 eV.", "The polarisations' onsets lie close together: their spread, from where one reaches 1 per μm to where all do, is 0.02 eV.", "Up to 9 eV, the mean ε₂, smoothed by 0.1 eV, has 5 peaks, of which the lowest in energy and the most prominent are 0.82 at 1.7 eV, 1.4 at 2.6 eV, 3.7 at 5.8 eV and 3.2 at 6.8 eV.", "Light of 589 nm lies above the direct gap, so the index there is the real part of a complex one, which we haven't tested and which can change fast with the wavelength. The mean index doesn't rise from 656 nm to 486, where it is 2.18 and 2.14, so it has no Abbe number.", "Sunlight (AM1.5G) offers 35.8 mA/cm² above the band gap of 1.30 eV, of which a film 500 nm thick on a mirror, with no reflection at its front, absorbs 25.4 by direct transitions. With only the radiative loss of a perfect absorber with that gap, a film's efficiency would be 23.3%.", "The remaining notes are on the crystal's structure and ground state.", "The gap in r²SCAN+U+rVV10 may be too narrow, but a U on Mo or W can also open a gap in a crystal that is really a metal."]}, "run_times": {"this_property": ["HSE06 single point with band energies, 2 runs (9 atoms, 50 k-points, bands at 3 k-points, spin-polarised): 24 to 28 s each on 16 vCPUs (AMD EPYC).", "PBEsol+U single point, 2 runs (9 atoms, 16 k-points, spin-polarised): 5 to 6 s each on 4 vCPUs.", "PBEsol+U search for the lowest filling of the orbitals (9 atoms, 16 k-points, spin-polarised, light settings): 19 s on 4 vCPUs (AMD EPYC).", "r²SCAN+U+rVV10 single point with independent-particle optics (9 atoms, 256 k-points, 74 bands, k·p interpolation between the k-points, spin-polarised): 24 s on 16 vCPUs (AMD EPYC).", "r²SCAN+U+rVV10 single point with independent-particle optics (9 atoms, 256 k-points, 1 k-point for the optics, 19 empty bands, spin-polarised): 20 s on 16 vCPUs (AMD EPYC).", "Together these used 28 vCPU-minutes."]}}